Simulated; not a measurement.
{"series": "On amorphous AlF₃, a reagent hands one Cl to one Al atom, and leaves with one of the surface's halogen atoms", "what_changes": "the reagent", "about": "These values are gathered from the members' own records, and the series may have further members that aren't given here. A pair of members is compared in the methods that have both. The methods disagree on it if two put it in opposite orders, each by more than any stated margin, and it's otherwise too close to tell if one is within that margin. Signs are counted likewise. A percentage is null where the mean size is within the margin. Agreement between methods doesn't show that they're right.", "quantities": [{"quantity": "the barrier from the lowest earlier minimum on the surface to the saddle, in eV", "methods_and_checks": ["A model of a step in thermal atomic layer etching. Materials and reagents are varied systematically, so this pair needn't be a known or workable etch. A star marks what is bound to the surface. Each gas is the one written molecule, though some would condense or form dimers, as those of Al and Ga do strongly. Plane-wave PAW DFT on slabs in the DFT code, with no zero-point terms. A learned potential proposed the structures, r²SCAN+rVV10 converged them, and any other method is a single point on those. This sort missed our check against the temperatures at which chlorosilanes begin to exchange Cl for F on fluoride powders, which tests only an order. Over 14 cases, the path's highest point over the free reagent in r²SCAN+rVV10 put 16 of 22 like pairs (73%) in the measured order, where the mark was 75% and chance gives 50%. No other reagent or sort of surface was tested. Si(CH₃)₄, which doesn't react, lay above SiCl₄ on 5 of the 5 fluorides that have both values, where the mark was 5 of 6. No single step's measured barrier was found. RPBE has no dispersion term, so can put a state that dispersion binds, as it does a large adsorbed molecule, far too high. The methods' agreement is therefore also counted without it. A search with twice the effort and another seed led DFT to a highest saddle or a product over 0.1 eV lower in 8 of 28 repeated cases (by up to 1.19 eV), and to another sort of outcome in 3. On bare oxides alone, it found a lower one in 4 of 7. "], "members": [{"member": "AlCl(CH₃)₂", "note": "F* + AlCl(CH₃)₂ → Cl* + AlF(CH₃)₂. Al goes to a terminal F of the same Al atom. The Al–F bond is already made at the path's start, and its forming may have a barrier. In r²SCAN+rVV10 this path's own products lie 1.2 eV above the saddle. No path was converged up to one of its minima, so a higher saddle may lie there. Its own record lists a doubt. It counts from the gas bound at another site.", "r²SCAN+rVV10": 0.99, "HSE06-D3(BJ)": 1.05, "rev-vdW-DF2": 0.92, "RPBE": 0.86, "ωB97M-V": 0.94}, {"member": "BCl₃", "note": "F* + BCl₃ → Cl* + BFCl₂. B goes to a terminal F of the same Al atom. Its own record lists a doubt. It counts from the gas bound at another site.", "r²SCAN+rVV10": 0.57, "HSE06-D3(BJ)": 0.57, "rev-vdW-DF2": 0.57, "RPBE": 0.45, "ωB97M-V": 0.53}, {"member": "HCl", "note": "F* + HCl → Cl* + HF. H goes to a terminal F of the same Al atom. In r²SCAN+rVV10 this path's own products lie 0.2 eV above the saddle. No path was converged up to one of its minima, so a higher saddle may lie there. Its own record lists a doubt. It counts from the gas bound at another site.", "r²SCAN+rVV10": 0.95, "HSE06-D3(BJ)": 0.96, "rev-vdW-DF2": 0.89, "RPBE": 0.76, "ωB97M-V": 1.03}, {"member": "SiCl₂(CH₃)₂", "note": "F* + SiCl₂(CH₃)₂ → Cl* + SiFCl(CH₃)₂. Si goes to a terminal F of the same Al atom. No path was converged up to one of its minima, so a higher saddle may lie there. Its own record lists a doubt. It counts from the gas bound at another site.", "r²SCAN+rVV10": 1.36, "HSE06-D3(BJ)": 1.43, "rev-vdW-DF2": 1.28, "RPBE": 1.22, "ωB97M-V": 1.34}, {"member": "SiCl₄", "note": "F* + SiCl₄ → Cl* + SiFCl₃. Si goes to a terminal F of the same Al atom. No path was converged up to one of its minima, so a higher saddle may lie there. Its own record lists a doubt. It counts from the gas bound at another site.", "r²SCAN+rVV10": 1.1, "HSE06-D3(BJ)": 1.15, "rev-vdW-DF2": 1.04, "RPBE": 0.96, "ωB97M-V": 1.1}, {"member": "SiHCl(CH₃)₂", "note": "F* + SiHCl(CH₃)₂ → Cl* + SiHF(CH₃)₂. Si goes to a terminal F of the same Al atom. No path was converged up to one of its minima, so a higher saddle may lie there. Its own record lists a doubt. It counts from the gas bound at another site.", "r²SCAN+rVV10": 1.35, "HSE06-D3(BJ)": 1.42, "rev-vdW-DF2": 1.28, "RPBE": 1.14, "ωB97M-V": 1.35}, {"member": "TiCl₄", "note": "F* + TiCl₄ → Cl* + TiFCl₃. Ti goes to a terminal F of the same Al atom. In r²SCAN+rVV10 this path's own products lie 0.2 eV above the saddle. Its own record lists a doubt. It counts from the gas bound at another site.", "r²SCAN+rVV10": 0.75, "HSE06-D3(BJ)": 0.78, "rev-vdW-DF2": 0.71, "RPBE": 0.53, "ωB97M-V": 0.7}], "agreement": {"margin": 0.03, "all methods but RPBE": {"on_each_member's_sign": {"agree": 7, "disagree": 0}, "on_each_pair's_order": {"agree": 19, "disagree": 1, "too_close_to_tell": 1}}, "all methods": {"on_each_member's_sign": {"agree": 7, "disagree": 0}, "on_each_pair's_order": {"agree": 19, "disagree": 1, "too_close_to_tell": 1}}, "HSE06-D3(BJ) against r²SCAN+rVV10": {"on_each_member's_sign": {"agree": 7, "disagree": 0}, "on_each_pair's_order": {"agree": 20, "disagree": 0, "too_close_to_tell": 1}, "mean_difference": 0.0414, "mean_absolute_difference_as_percent_of_the_mean_size": 4.1, "mean_absolute_difference_in_changes_between_members_as_percent_of_their_mean_size": 9.7}, "rev-vdW-DF2 against r²SCAN+rVV10": {"on_each_member's_sign": {"agree": 7, "disagree": 0}, "on_each_pair's_order": {"agree": 19, "disagree": 0, "too_close_to_tell": 2}, "mean_difference": -0.0543, "mean_absolute_difference_as_percent_of_the_mean_size": 5.4, "mean_absolute_difference_in_changes_between_members_as_percent_of_their_mean_size": 8.3}, "ωB97M-V against r²SCAN+rVV10": {"on_each_member's_sign": {"agree": 7, "disagree": 0}, "on_each_pair's_order": {"agree": 19, "disagree": 1, "too_close_to_tell": 1}, "mean_difference": -0.0114, "mean_absolute_difference_as_percent_of_the_mean_size": 3.4, "mean_absolute_difference_in_changes_between_members_as_percent_of_their_mean_size": 14.2}, "RPBE against r²SCAN+rVV10": {"on_each_member's_sign": {"agree": 7, "disagree": 0}, "on_each_pair's_order": {"agree": 20, "disagree": 0, "too_close_to_tell": 1}, "mean_difference": -0.164, "mean_absolute_difference_as_percent_of_the_mean_size": 16.3, "mean_absolute_difference_in_changes_between_members_as_percent_of_their_mean_size": 13.7}}}, {"quantity": "the largest rise on the whole way from the reactants to the products, any desorption included, in eV", "methods_and_checks": ["A model of a step in thermal atomic layer etching. Materials and reagents are varied systematically, so this pair needn't be a known or workable etch. A star marks what is bound to the surface. Each gas is the one written molecule, though some would condense or form dimers, as those of Al and Ga do strongly. Plane-wave PAW DFT on slabs in the DFT code, with no zero-point terms. A learned potential proposed the structures, r²SCAN+rVV10 converged them, and any other method is a single point on those. This sort missed our check against the temperatures at which chlorosilanes begin to exchange Cl for F on fluoride powders, which tests only an order. Over 14 cases, the path's highest point over the free reagent in r²SCAN+rVV10 put 16 of 22 like pairs (73%) in the measured order, where the mark was 75% and chance gives 50%. No other reagent or sort of surface was tested. Si(CH₃)₄, which doesn't react, lay above SiCl₄ on 5 of the 5 fluorides that have both values, where the mark was 5 of 6. No single step's measured barrier was found. RPBE has no dispersion term, so can put a state that dispersion binds, as it does a large adsorbed molecule, far too high. The methods' agreement is therefore also counted without it. A search with twice the effort and another seed led DFT to a highest saddle or a product over 0.1 eV lower in 8 of 28 repeated cases (by up to 1.19 eV), and to another sort of outcome in 3. On bare oxides alone, it found a lower one in 4 of 7. "], "members": [{"member": "AlCl(CH₃)₂", "note": "F* + AlCl(CH₃)₂ → Cl* + AlF(CH₃)₂. Al goes to a terminal F of the same Al atom. The Al–F bond is already made at the path's start, and its forming may have a barrier. In r²SCAN+rVV10 this path's own products lie 1.2 eV above the saddle. No path was converged up to one of its minima, so a higher saddle may lie there. Its own record lists a doubt. It counts from the gas bound at another site.", "r²SCAN+rVV10": 2.22, "HSE06-D3(BJ)": 2.14, "rev-vdW-DF2": 1.93, "RPBE": 1.13, "ωB97M-V": 2.14}, {"member": "BCl₃", "note": "F* + BCl₃ → Cl* + BFCl₂. B goes to a terminal F of the same Al atom. Its own record lists a doubt.", "r²SCAN+rVV10": 0.7, "HSE06-D3(BJ)": 0.61, "rev-vdW-DF2": 0.57, "RPBE": 0.55, "ωB97M-V": 0.67}, {"member": "HCl", "note": "F* + HCl → Cl* + HF. H goes to a terminal F of the same Al atom. In r²SCAN+rVV10 this path's own products lie 0.2 eV above the saddle. No path was converged up to one of its minima, so a higher saddle may lie there. Its own record lists a doubt. It counts from the gas bound at another site.", "r²SCAN+rVV10": 1.17, "HSE06-D3(BJ)": 0.98, "rev-vdW-DF2": 1.03, "RPBE": 0.76, "ωB97M-V": 1.06}, {"member": "SiCl₂(CH₃)₂", "note": "F* + SiCl₂(CH₃)₂ → Cl* + SiFCl(CH₃)₂. Si goes to a terminal F of the same Al atom. No path was converged up to one of its minima, so a higher saddle may lie there. Its own record lists a doubt. It counts from the gas bound at another site.", "r²SCAN+rVV10": 1.36, "HSE06-D3(BJ)": 1.43, "rev-vdW-DF2": 1.28, "RPBE": 1.22, "ωB97M-V": 1.34}, {"member": "SiCl₄", "note": "F* + SiCl₄ → Cl* + SiFCl₃. Si goes to a terminal F of the same Al atom. No path was converged up to one of its minima, so a higher saddle may lie there. Its own record lists a doubt. It counts from the gas bound at another site.", "r²SCAN+rVV10": 1.1, "HSE06-D3(BJ)": 1.15, "rev-vdW-DF2": 1.04, "RPBE": 1.14, "ωB97M-V": 1.1}, {"member": "SiHCl(CH₃)₂", "note": "F* + SiHCl(CH₃)₂ → Cl* + SiHF(CH₃)₂. Si goes to a terminal F of the same Al atom. No path was converged up to one of its minima, so a higher saddle may lie there. In r²SCAN+rVV10 it is the leaving molecule's desorption (with any later settling of the surface), after the exchange, from the most strongly bound state that a separate search found, into which no path was calculated. Along the path alone it's 1.35 eV. Its own record lists a doubt.", "r²SCAN+rVV10": 1.51, "HSE06-D3(BJ)": 1.46, "rev-vdW-DF2": 1.31, "RPBE": 1.14, "ωB97M-V": 1.48}, {"member": "TiCl₄", "note": "F* + TiCl₄ → Cl* + TiFCl₃. Ti goes to a terminal F of the same Al atom. In r²SCAN+rVV10 this path's own products lie 0.2 eV above the saddle. Its own record lists a doubt.", "r²SCAN+rVV10": 1.13, "HSE06-D3(BJ)": 0.97, "rev-vdW-DF2": 0.77, "RPBE": 0.62, "ωB97M-V": 1.04}], "agreement": {"margin": 0.03, "all methods but RPBE": {"on_each_member's_sign": {"agree": 7, "disagree": 0}, "on_each_pair's_order": {"agree": 17, "disagree": 1, "too_close_to_tell": 3}}, "all methods": {"on_each_member's_sign": {"agree": 7, "disagree": 0}, "on_each_pair's_order": {"agree": 13, "disagree": 3, "too_close_to_tell": 5}}, "HSE06-D3(BJ) against r²SCAN+rVV10": {"on_each_member's_sign": {"agree": 7, "disagree": 0}, "on_each_pair's_order": {"agree": 17, "disagree": 1, "too_close_to_tell": 3}, "mean_difference": -0.0643, "mean_absolute_difference_as_percent_of_the_mean_size": 7.5, "mean_absolute_difference_in_changes_between_members_as_percent_of_their_mean_size": 22.1}, "rev-vdW-DF2 against r²SCAN+rVV10": {"on_each_member's_sign": {"agree": 7, "disagree": 0}, "on_each_pair's_order": {"agree": 18, "disagree": 0, "too_close_to_tell": 3}, "mean_difference": -0.18, "mean_absolute_difference_as_percent_of_the_mean_size": 13.7, "mean_absolute_difference_in_changes_between_members_as_percent_of_their_mean_size": 24.8}, "ωB97M-V against r²SCAN+rVV10": {"on_each_member's_sign": {"agree": 7, "disagree": 0}, "on_each_pair's_order": {"agree": 18, "disagree": 1, "too_close_to_tell": 2}, "mean_difference": -0.0514, "mean_absolute_difference_as_percent_of_the_mean_size": 3.9, "mean_absolute_difference_in_changes_between_members_as_percent_of_their_mean_size": 9.3}, "RPBE against r²SCAN+rVV10": {"on_each_member's_sign": {"agree": 7, "disagree": 0}, "on_each_pair's_order": {"agree": 14, "disagree": 3, "too_close_to_tell": 4}, "mean_difference": -0.376, "mean_absolute_difference_as_percent_of_the_mean_size": 29.5, "mean_absolute_difference_in_changes_between_members_as_percent_of_their_mean_size": 78.3}}}, {"quantity": "the saddle's energy from the gas, in eV", "methods_and_checks": ["A model of a step in thermal atomic layer etching. Materials and reagents are varied systematically, so this pair needn't be a known or workable etch. A star marks what is bound to the surface. Each gas is the one written molecule, though some would condense or form dimers, as those of Al and Ga do strongly. Plane-wave PAW DFT on slabs in the DFT code, with no zero-point terms. A learned potential proposed the structures, r²SCAN+rVV10 converged them, and any other method is a single point on those. This sort missed our check against the temperatures at which chlorosilanes begin to exchange Cl for F on fluoride powders, which tests only an order. Over 14 cases, the path's highest point over the free reagent in r²SCAN+rVV10 put 16 of 22 like pairs (73%) in the measured order, where the mark was 75% and chance gives 50%. No other reagent or sort of surface was tested. Si(CH₃)₄, which doesn't react, lay above SiCl₄ on 5 of the 5 fluorides that have both values, where the mark was 5 of 6. No single step's measured barrier was found. RPBE has no dispersion term, so can put a state that dispersion binds, as it does a large adsorbed molecule, far too high. The methods' agreement is therefore also counted without it. A search with twice the effort and another seed led DFT to a highest saddle or a product over 0.1 eV lower in 8 of 28 repeated cases (by up to 1.19 eV), and to another sort of outcome in 3. On bare oxides alone, it found a lower one in 4 of 7. "], "members": [{"member": "AlCl(CH₃)₂", "note": "F* + AlCl(CH₃)₂ → Cl* + AlF(CH₃)₂. Al goes to a terminal F of the same Al atom. The Al–F bond is already made at the path's start, and its forming may have a barrier. In r²SCAN+rVV10 this path's own products lie 1.2 eV above the saddle. No path was converged up to one of its minima, so a higher saddle may lie there. Its own record lists a doubt.", "r²SCAN+rVV10": -1.12, "HSE06-D3(BJ)": -1.0, "rev-vdW-DF2": -0.92, "RPBE": -0.15, "ωB97M-V": -1.13}, {"member": "BCl₃", "note": "F* + BCl₃ → Cl* + BFCl₂. B goes to a terminal F of the same Al atom. Its own record lists a doubt.", "r²SCAN+rVV10": -0.15, "HSE06-D3(BJ)": -0.11, "rev-vdW-DF2": -0.01, "RPBE": 0.55, "ωB97M-V": -0.17}, {"member": "HCl", "note": "F* + HCl → Cl* + HF. H goes to a terminal F of the same Al atom. In r²SCAN+rVV10 this path's own products lie 0.2 eV above the saddle. No path was converged up to one of its minima, so a higher saddle may lie there. Its own record lists a doubt.", "r²SCAN+rVV10": 0.11, "HSE06-D3(BJ)": 0.22, "rev-vdW-DF2": 0.19, "RPBE": 0.53, "ωB97M-V": 0.27}, {"member": "SiCl₂(CH₃)₂", "note": "F* + SiCl₂(CH₃)₂ → Cl* + SiFCl(CH₃)₂. Si goes to a terminal F of the same Al atom. No path was converged up to one of its minima, so a higher saddle may lie there. Its own record lists a doubt.", "r²SCAN+rVV10": 0.24, "HSE06-D3(BJ)": 0.31, "rev-vdW-DF2": 0.31, "RPBE": 1.02, "ωB97M-V": 0.24}, {"member": "SiCl₄", "note": "F* + SiCl₄ → Cl* + SiFCl₃. Si goes to a terminal F of the same Al atom. No path was converged up to one of its minima, so a higher saddle may lie there. Its own record lists a doubt.", "r²SCAN+rVV10": 0.36, "HSE06-D3(BJ)": 0.41, "rev-vdW-DF2": 0.46, "RPBE": 1.14, "ωB97M-V": 0.38}, {"member": "SiHCl(CH₃)₂", "note": "F* + SiHCl(CH₃)₂ → Cl* + SiHF(CH₃)₂. Si goes to a terminal F of the same Al atom. No path was converged up to one of its minima, so a higher saddle may lie there. Its own record lists a doubt.", "r²SCAN+rVV10": 0.19, "HSE06-D3(BJ)": 0.27, "rev-vdW-DF2": 0.27, "RPBE": 0.94, "ωB97M-V": 0.2}, {"member": "TiCl₄", "note": "F* + TiCl₄ → Cl* + TiFCl₃. Ti goes to a terminal F of the same Al atom. In r²SCAN+rVV10 this path's own products lie 0.2 eV above the saddle. Its own record lists a doubt.", "r²SCAN+rVV10": -0.07, "HSE06-D3(BJ)": -0.08, "rev-vdW-DF2": 0.06, "RPBE": 0.62, "ωB97M-V": -0.1}], "agreement": {"margin": 0.03, "all methods but RPBE": {"on_each_member's_sign": {"agree": 5, "disagree": 1, "too_close_to_tell": 1}, "on_each_pair's_order": {"agree": 18, "disagree": 1, "too_close_to_tell": 2}}, "all methods": {"on_each_member's_sign": {"agree": 5, "disagree": 2}, "on_each_pair's_order": {"agree": 16, "disagree": 2, "too_close_to_tell": 3}}, "HSE06-D3(BJ) against r²SCAN+rVV10": {"on_each_member's_sign": {"agree": 7, "disagree": 0}, "on_each_pair's_order": {"agree": 20, "disagree": 0, "too_close_to_tell": 1}, "mean_difference": 0.0657, "mean_absolute_difference_as_percent_of_the_mean_size": 21.4, "mean_absolute_difference_in_changes_between_members_as_percent_of_their_mean_size": 10.2}, "rev-vdW-DF2 against r²SCAN+rVV10": {"on_each_member's_sign": {"agree": 5, "disagree": 1, "too_close_to_tell": 1}, "on_each_pair's_order": {"agree": 21, "disagree": 0}, "mean_difference": 0.114, "mean_absolute_difference_as_percent_of_the_mean_size": 35.7, "mean_absolute_difference_in_changes_between_members_as_percent_of_their_mean_size": 10.2}, "ωB97M-V against r²SCAN+rVV10": {"on_each_member's_sign": {"agree": 7, "disagree": 0}, "on_each_pair's_order": {"agree": 19, "disagree": 1, "too_close_to_tell": 1}, "mean_difference": 0.0186, "mean_absolute_difference_as_percent_of_the_mean_size": 11.2, "mean_absolute_difference_in_changes_between_members_as_percent_of_their_mean_size": 12.2}, "RPBE against r²SCAN+rVV10": {"on_each_member's_sign": {"agree": 5, "disagree": 2}, "on_each_pair's_order": {"agree": 19, "disagree": 1, "too_close_to_tell": 1}, "mean_difference": 0.727, "mean_absolute_difference_as_percent_of_the_mean_size": 227.2, "mean_absolute_difference_in_changes_between_members_as_percent_of_their_mean_size": 34.9}}}, {"quantity": "the adsorption energy, in eV", "methods_and_checks": ["A model of a step in thermal atomic layer etching. Materials and reagents are varied systematically, so this pair needn't be a known or workable etch. A star marks what is bound to the surface. Each gas is the one written molecule, though some would condense or form dimers, as those of Al and Ga do strongly. Plane-wave PAW DFT on slabs in the DFT code, with no zero-point terms. A learned potential proposed the structures, r²SCAN+rVV10 converged them, and any other method is a single point on those. This sort missed our check against the temperatures at which chlorosilanes begin to exchange Cl for F on fluoride powders, which tests only an order. Over 14 cases, the path's highest point over the free reagent in r²SCAN+rVV10 put 16 of 22 like pairs (73%) in the measured order, where the mark was 75% and chance gives 50%. No other reagent or sort of surface was tested. Si(CH₃)₄, which doesn't react, lay above SiCl₄ on 5 of the 5 fluorides that have both values, where the mark was 5 of 6. No single step's measured barrier was found. RPBE has no dispersion term, so can put a state that dispersion binds, as it does a large adsorbed molecule, far too high. The methods' agreement is therefore also counted without it. A search with twice the effort and another seed led DFT to a highest saddle or a product over 0.1 eV lower in 8 of 28 repeated cases (by up to 1.19 eV), and to another sort of outcome in 3. On bare oxides alone, it found a lower one in 4 of 7. "], "members": [{"member": "AlCl(CH₃)₂", "note": "F* + AlCl(CH₃)₂ → Cl* + AlF(CH₃)₂. The gas is bound as an adduct, by its Al to the surface's F. Its own record lists a doubt.", "r²SCAN+rVV10": -2.11, "HSE06-D3(BJ)": -2.05, "rev-vdW-DF2": -1.84, "RPBE": -1.01, "ωB97M-V": -2.06}, {"member": "BCl₃", "note": "F* + BCl₃ → Cl* + BFCl₂. Its own record lists a doubt.", "r²SCAN+rVV10": -0.72, "HSE06-D3(BJ)": -0.68, "rev-vdW-DF2": -0.58, "RPBE": 0.1, "ωB97M-V": -0.7}, {"member": "HCl", "note": "F* + HCl → Cl* + HF. Its own record lists a doubt.", "r²SCAN+rVV10": -0.84, "HSE06-D3(BJ)": -0.74, "rev-vdW-DF2": -0.7, "RPBE": -0.22, "ωB97M-V": -0.76}, {"member": "SiCl₂(CH₃)₂", "note": "F* + SiCl₂(CH₃)₂ → Cl* + SiFCl(CH₃)₂. Its own record lists a doubt.", "r²SCAN+rVV10": -1.12, "HSE06-D3(BJ)": -1.11, "rev-vdW-DF2": -0.97, "RPBE": -0.2, "ωB97M-V": -1.1}, {"member": "SiCl₄", "note": "F* + SiCl₄ → Cl* + SiFCl₃. Its own record lists a doubt.", "r²SCAN+rVV10": -0.74, "HSE06-D3(BJ)": -0.74, "rev-vdW-DF2": -0.58, "RPBE": 0.19, "ωB97M-V": -0.71}, {"member": "SiHCl(CH₃)₂", "note": "F* + SiHCl(CH₃)₂ → Cl* + SiHF(CH₃)₂. Its own record lists a doubt.", "r²SCAN+rVV10": -1.16, "HSE06-D3(BJ)": -1.15, "rev-vdW-DF2": -1.01, "RPBE": -0.21, "ωB97M-V": -1.15}, {"member": "TiCl₄", "note": "F* + TiCl₄ → Cl* + TiFCl₃. Its own record lists a doubt.", "r²SCAN+rVV10": -0.82, "HSE06-D3(BJ)": -0.85, "rev-vdW-DF2": -0.65, "RPBE": 0.09, "ωB97M-V": -0.8}], "agreement": {"margin": 0.03, "all methods but RPBE": {"on_each_member's_sign": {"agree": 7, "disagree": 0}, "on_each_pair's_order": {"agree": 18, "disagree": 1, "too_close_to_tell": 2}}, "all methods": {"on_each_member's_sign": {"agree": 4, "disagree": 3}, "on_each_pair's_order": {"agree": 14, "disagree": 2, "too_close_to_tell": 5}}, "HSE06-D3(BJ) against r²SCAN+rVV10": {"on_each_member's_sign": {"agree": 7, "disagree": 0}, "on_each_pair's_order": {"agree": 18, "disagree": 0, "too_close_to_tell": 3}, "mean_difference": 0.0271, "mean_absolute_difference_as_percent_of_the_mean_size": 3.3, "mean_absolute_difference_in_changes_between_members_as_percent_of_their_mean_size": 10.2}, "rev-vdW-DF2 against r²SCAN+rVV10": {"on_each_member's_sign": {"agree": 7, "disagree": 0}, "on_each_pair's_order": {"agree": 19, "disagree": 0, "too_close_to_tell": 2}, "mean_difference": 0.169, "mean_absolute_difference_as_percent_of_the_mean_size": 15.7, "mean_absolute_difference_in_changes_between_members_as_percent_of_their_mean_size": 8.7}, "ωB97M-V against r²SCAN+rVV10": {"on_each_member's_sign": {"agree": 7, "disagree": 0}, "on_each_pair's_order": {"agree": 19, "disagree": 0, "too_close_to_tell": 2}, "mean_difference": 0.0329, "mean_absolute_difference_as_percent_of_the_mean_size": 3.1, "mean_absolute_difference_in_changes_between_members_as_percent_of_their_mean_size": 5.3}, "RPBE against r²SCAN+rVV10": {"on_each_member's_sign": {"agree": 4, "disagree": 3}, "on_each_pair's_order": {"agree": 15, "disagree": 0, "too_close_to_tell": 6}, "mean_difference": 0.893, "mean_absolute_difference_as_percent_of_the_mean_size": 83.2, "mean_absolute_difference_in_changes_between_members_as_percent_of_their_mean_size": 32.4}}}, {"quantity": "the reaction energy, in eV", "methods_and_checks": ["A model of a step in thermal atomic layer etching. Materials and reagents are varied systematically, so this pair needn't be a known or workable etch. A star marks what is bound to the surface. Each gas is the one written molecule, though some would condense or form dimers, as those of Al and Ga do strongly. Plane-wave PAW DFT on slabs in the DFT code, with no zero-point terms. A learned potential proposed the structures, r²SCAN+rVV10 converged them, and any other method is a single point on those. This sort missed our check against the temperatures at which chlorosilanes begin to exchange Cl for F on fluoride powders, which tests only an order. Over 14 cases, the path's highest point over the free reagent in r²SCAN+rVV10 put 16 of 22 like pairs (73%) in the measured order, where the mark was 75% and chance gives 50%. No other reagent or sort of surface was tested. Si(CH₃)₄, which doesn't react, lay above SiCl₄ on 5 of the 5 fluorides that have both values, where the mark was 5 of 6. No single step's measured barrier was found. RPBE has no dispersion term, so can put a state that dispersion binds, as it does a large adsorbed molecule, far too high. The methods' agreement is therefore also counted without it. A search with twice the effort and another seed led DFT to a highest saddle or a product over 0.1 eV lower in 8 of 28 repeated cases (by up to 1.19 eV), and to another sort of outcome in 3. On bare oxides alone, it found a lower one in 4 of 7. "], "members": [{"member": "AlCl(CH₃)₂", "note": "F* + AlCl(CH₃)₂ → Cl* + AlF(CH₃)₂. Its own record lists a doubt.", "r²SCAN+rVV10": 0.11, "HSE06-D3(BJ)": 0.09, "rev-vdW-DF2": 0.08, "RPBE": 0.12, "ωB97M-V": 0.08}, {"member": "BCl₃", "note": "F* + BCl₃ → Cl* + BFCl₂. Its own record lists a doubt.", "r²SCAN+rVV10": -0.28, "HSE06-D3(BJ)": -0.31, "rev-vdW-DF2": -0.23, "RPBE": -0.21, "ωB97M-V": -0.32}, {"member": "HCl", "note": "F* + HCl → Cl* + HF. Its own record lists a doubt.", "r²SCAN+rVV10": 0.33, "HSE06-D3(BJ)": 0.23, "rev-vdW-DF2": 0.33, "RPBE": 0.33, "ωB97M-V": 0.3}, {"member": "SiCl₂(CH₃)₂", "note": "F* + SiCl₂(CH₃)₂ → Cl* + SiFCl(CH₃)₂. Its own record lists a doubt.", "r²SCAN+rVV10": -0.15, "HSE06-D3(BJ)": -0.14, "rev-vdW-DF2": -0.1, "RPBE": -0.08, "ωB97M-V": -0.16}, {"member": "SiCl₄", "note": "F* + SiCl₄ → Cl* + SiFCl₃. Its own record lists a doubt.", "r²SCAN+rVV10": -0.22, "HSE06-D3(BJ)": -0.2, "rev-vdW-DF2": -0.16, "RPBE": -0.14, "ωB97M-V": -0.23}, {"member": "SiHCl(CH₃)₂", "note": "F* + SiHCl(CH₃)₂ → Cl* + SiHF(CH₃)₂. Its own record lists a doubt.", "r²SCAN+rVV10": -0.07, "HSE06-D3(BJ)": -0.07, "rev-vdW-DF2": -0.04, "RPBE": -0.01, "ωB97M-V": -0.08}, {"member": "TiCl₄", "note": "F* + TiCl₄ → Cl* + TiFCl₃. Its own record lists a doubt.", "r²SCAN+rVV10": 0.11, "HSE06-D3(BJ)": 0.09, "rev-vdW-DF2": 0.12, "RPBE": 0.08, "ωB97M-V": 0.06}], "agreement": {"margin": 0.03, "all methods but RPBE": {"on_each_member's_sign": {"agree": 7, "disagree": 0}, "on_each_pair's_order": {"agree": 20, "disagree": 0, "too_close_to_tell": 1}}, "all methods": {"on_each_member's_sign": {"agree": 6, "disagree": 0, "too_close_to_tell": 1}, "on_each_pair's_order": {"agree": 20, "disagree": 1}}, "HSE06-D3(BJ) against r²SCAN+rVV10": {"on_each_member's_sign": {"agree": 7, "disagree": 0}, "on_each_pair's_order": {"agree": 20, "disagree": 0, "too_close_to_tell": 1}, "mean_difference": -0.02, "mean_absolute_difference_as_percent_of_the_mean_size": 15.7, "mean_absolute_difference_in_changes_between_members_as_percent_of_their_mean_size": 16.7}, "rev-vdW-DF2 against r²SCAN+rVV10": {"on_each_member's_sign": {"agree": 7, "disagree": 0}, "on_each_pair's_order": {"agree": 20, "disagree": 0, "too_close_to_tell": 1}, "mean_difference": 0.0243, "mean_absolute_difference_as_percent_of_the_mean_size": 18.1, "mean_absolute_difference_in_changes_between_members_as_percent_of_their_mean_size": 14.9}, "ωB97M-V against r²SCAN+rVV10": {"on_each_member's_sign": {"agree": 7, "disagree": 0}, "on_each_pair's_order": {"agree": 20, "disagree": 0, "too_close_to_tell": 1}, "mean_difference": -0.0257, "mean_absolute_difference_as_percent_of_the_mean_size": 14.2, "mean_absolute_difference_in_changes_between_members_as_percent_of_their_mean_size": 7.3}, "RPBE against r²SCAN+rVV10": {"on_each_member's_sign": {"agree": 6, "disagree": 0, "too_close_to_tell": 1}, "on_each_pair's_order": {"agree": 20, "disagree": 0, "too_close_to_tell": 1}, "mean_difference": 0.0371, "mean_absolute_difference_as_percent_of_the_mean_size": 25.2, "mean_absolute_difference_in_changes_between_members_as_percent_of_their_mean_size": 19.3}}}]}